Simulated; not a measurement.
{"formula": "Tl2WO4", "space_group": "P-3m1", "property": "large polarons", "method": {"name": "r²SCAN, by Fröhlich's model and Feynman's solution of it, from the band masses, the Born charges and the vibrations at Γ", "program": "dft", "known_error": "In our tests on six simple semiconductors and halides, the electrons' coupling lay within 20% of the value that follows from measurements in five (listed by Devreese, arXiv:cond-mat/0004497) and was half of it in CuCl (whose measured phonon we took from memory), and holes, edges of d or f bands and compounds of Pb, Bi or Po weren't tested."}, "notes": ["The values leave out spin–orbit coupling.", "The remaining notes are on the crystal's structure and ground state.", "A real form can lie above another if it is made at high pressure or temperature. DFT can also misrank two forms, as r²SCAN puts rutile above anatase, and hcp Co above bcc.", "In a wide-gap oxide of Ti, V, Nb, Ta, Mo or W, the gap in r²SCAN is typically 0 to 15% below the measured edge of absorption, by our tests.", "With spin–orbit coupling a gap in r²SCAN is usually too narrow, so it needn't be nearer the real one than the gap without."], "caution": "The crystal's structure or ground state is in some doubt; see the notes after the results.", "structure": {"cell": {"a": 6.226, "c": 8.34}, "sites": [["Tl", "1a", 0, 0, 0], ["Tl", "1b", 0, 0, 0.5], ["Tl", "2d", "1/3", "2/3", 0.1805], ["W", "2d", "1/3", "2/3", 0.6826], ["O", "2d", "1/3", "2/3", 0.4683], ["O", "6i", 0.1786, 0.8214, 0.7566]], "relaxed_in": "r²SCAN", "starting_structure": "a calculated one from the Materials Project"}, "values": {"electron_frohlich_coupling": null, "electron_polaron_binding_meV": null, "electron_polaron_mass_m_e": null, "hole_frohlich_coupling": null, "hole_polaron_binding_meV": null, "hole_polaron_mass_m_e": null, "mean_longitudinal_polar_phonon_meV": null}, "ground_state": {"method": "r²SCAN", "program": "dft", "energy_above_hull_meV_per_atom": 10, "magnetic_order": "none"}, "notes_on_the_results": {"notes": ["A vibration at Γ is imaginary, at 72i cm⁻¹, so the crystal would distort. That vibration's kinetic energy is 100% O. The model can't be solved with that vibration. ε∞, which doesn't depend on the vibrations, is 3.99.", "The remaining notes are on the crystal's structure and ground state.", "The crystal lies 10 meV per atom above another structure of this formula, one built by analogy with a form of Tl₂MoO₄, in space group C2."]}, "run_times": {"this_property": ["r²SCAN DFPT Γ-point phonons, permittivity and Born charges with their ground state (14 atoms, 36 k-points, further k-points of its own for the field's response): 51 s on 4 vCPUs (AMD EPYC 9R45).", "r²SCAN single point with band energies, 2 runs (14 atoms, 36 k-points): 5 s (bands at 70 k-points) and 22 s (bands at 196 k-points) on 16 vCPUs.", "r²SCAN single point with band energies, 3 runs (14 atoms, 36 k-points): from 6 s (bands at 3 k-points) to 8 s (bands at 9 k-points) on 4 vCPUs (Intel Xeon), summing to 22 s.", "Together these used 12 vCPU-minutes."]}}